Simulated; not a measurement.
{"formula": "Li2BaZrF8", "space_group": "I-4", "property": "refractive index and optical absorption", "method": {"name": "r²SCAN by independent particles, moved to HSE06's gap, without excitons, local fields, phonons or spin–orbit coupling", "program": "dft", "known_error": "In our tests on 54 crystals with direct gaps over 1.2 eV, it missed the refractive index measured below the gap by 3% on average, while Abbe numbers were about a quarter too high, and absorption near the edge was often only half the measured."}, "notes": ["The onsets rest on HSE06's gap, which is too narrow in such halides, and leave out excitons, which lower a real edge and so take back part of that error. In our tests on five, that gap lay from 1.5 eV under the measured edge of absorption to 0.3 above it.", "The remaining notes are on the crystal's structure and ground state.", "The gap of a halide in r²SCAN is typically 25 to 35% too narrow, by our tests."], "values": {"refractive_index_at_long_wavelengths": 1.5, "electronic_permittivity": 2.26, "refractive_index_at_589_nm": 1.51, "refractive_index_at_589_nm_by_polarisation": {"across c": 1.51, "along c": 1.52}, "birefringence_at_long_wavelengths": 0.008, "birefringence_at_589_nm": 0.009, "abbe_number": 88, "onset_of_direct_absorption_at_1_per_μm_eV": 8.45, "onset_above_band_gap_eV": 0.1, "onset_of_direct_absorption_at_10_per_μm_eV": 8.83, "direct_absorption_at_589_nm_per_μm": 0, "efficiency_of_an_ideal_solar_cell_0.5_μm_thick_by_direct_absorption_percent": 0.0}, "structure": {"cell": {"a": 5.223, "c": 11.506}, "sites": [["Li", "2a", 0, 0, 0], ["Li", "2c", 0, 0.5, 0.25], ["Ba", "2b", 0, 0, 0.5], ["Zr", "2d", 0, 0.5, 0.75], ["F", "8g", 0.1119, 0.2806, 0.9046], ["F", "8g", 0.1838, 0.792, 0.3056]], "relaxed_in": "r²SCAN", "starting_structure": "a guess, made by putting other elements into a structure that a learned potential had relaxed, and scaling its cell"}, "ground_state": {"method": "r²SCAN", "program": "dft", "energy_above_hull_meV_per_atom": 51, "magnetic_order": "none"}, "notes_on_the_results": {"notes": ["Every transition is moved up by 1.58 eV, which makes the least direct gap 8.45 eV, as in HSE06. The band gap in HSE06 is 8.35 eV, and without phonons nothing is absorbed between the two.", "The transition across r²SCAN's least direct gap, at Γ, is weak: its Kane energy 2|p|²/m is 0.08 eV, as a mean over polarisations (0.12 across c and 0.00 along c). That is summed over the 2 transitions within about 0.03 eV of the lowest. The first transition at that point whose mean Kane energy is 1 eV or more lies 1.66 eV higher.", "The polarisations' onsets lie close together: their spread, from where one reaches 1 per μm to where all do, is 0.04 eV.", "Up to 15 eV, the mean ε₂, smoothed by 0.1 eV, has peaks of 0.39 at 8.9 eV, 1.1 at 9.6 eV, 3.3 at 11.5 eV and 2.8 at 13.2 eV."]}, "run_times": {"this_property": ["HSE06 single point with band energies (12 atoms, 32 k-points, bands at 2 k-points): 18 s on 16 vCPUs (Intel Xeon).", "r²SCAN single point with independent-particle optics (12 atoms, 128 k-points, 92 bands, k·p interpolation between the k-points): 58 s on 4 vCPUs (Intel Xeon).", "r²SCAN single point with independent-particle optics (12 atoms, 128 k-points, 1 k-point for the optics, 37 empty bands): 24 s on 4 vCPUs (Intel Xeon).", "Together these used 10 vCPU-minutes."]}}